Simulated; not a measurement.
{"formula": "TlSrMnI5", "space_group": "C2/c", "property": "Bader charges", "method": {"name": "r²SCAN+U+rVV10 (U = 1.7 eV on Mn), with Bader's analysis of the density", "program": "our DFT code", "known_error": "In our tests on over 100 crystals, our DFT code's and VASP's mean charges of an element differed by 0.01 e in the median, and by about 0.3 e at most, in perchlorates, where our DFT code's match a calculation with all the electrons."}, "notes": ["Sites are numbered by element in the order of the structure's list, and are given only where an element's atoms differ by 0.05 e or more.", "A Bader charge is not an oxidation state: in a salt it's usually smaller, and in an alloy it also counts how the atoms share the space.", "Our own script averages the atoms' charges, and gives any maximum of the density on a bond between two like atoms of a non-metal or metalloid to those atoms.", "The values leave out spin–orbit coupling.", "The remaining notes are on the crystal's structure and ground state.", "In our tests on five chlorides and bromides, the gap in r²SCAN with a U was up to 1.5 eV too narrow.", "With spin–orbit coupling a gap in r²SCAN+U+rVV10 is usually too narrow, so it needn't be nearer the real one than the gap without.", "r²SCAN+U+rVV10 can choose the wrong magnetic order, or give one to a crystal that really has none."], "caution": "The crystal's structure or ground state is in some doubt; see the notes after the results.", "values": {"mean_charges_e": {"Tl": 0.67, "Sr": 1.54, "Mn": 1.18, "I": -0.68}, "charges_of_unlike_sites_e": {"I1": -0.73, "I2": -0.66, "I3": -0.67}, "mean_basin_volumes_Å3": {"Tl": 36.6, "Sr": 20.5, "Mn": 16.6, "I": 55.2}}, "structure": {"cell": {"a": 10.195, "b": 13.564, "c": 11.093, "beta": 112.57}, "sites": [["Tl", "4e", 0, 0.3614, 0.25], ["Sr", "4a", 0, 0, 0], ["Mn", "4e", 0, 0.6798, 0.25], ["I", "4e", 0, 0.11, 0.25], ["I", "8f", 0.1429, 0.2092, 0.6373], ["I", "8f", 0.1704, 0.4331, 0.9546]], "relaxed_in": "r²SCAN+U+rVV10 (U = 1.7 eV on Mn)", "starting_structure": "a calculated one from the Alexandria database"}, "ground_state": {"method": "r²SCAN+U+rVV10", "program": "our DFT code", "energy_above_hull_meV_per_atom": 77, "magnetic_order": "antiferromagnetic", "kind_of_order_is_decided_in_this_method": false}, "notes_on_the_results": {"notes": ["The remaining notes are on the crystal's structure and ground state.", "The magnetic order is undecided, since the lowest states are too close to rank with confidence.", "The gap depends on the order: in r²SCAN+U+rVV10 and on the same k-points, another state, with a net moment of 5.0 μB per formula unit, has a gap that is 0.10 eV narrower."]}, "run_times": {"this_property": ["Our DFT code, r²SCAN+U+rVV10 single point with Bader charges (16 atoms, 63 k-points, spin-polarised): 3.0 min on 16 vCPUs (Intel Xeon)."]}}